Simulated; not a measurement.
{"formula": "CrNi2Ir2", "space_group": "Immm", "property": "electric field gradients and quadrupole couplings", "method": {"name": "r²SCAN", "program": "our DFT code", "known_error": "These runs use our DFT code's usual PAW data, as the ground state did."}, "notes": ["The gradients are for atoms at rest. Vzz is the tensor's principal value of largest size. A coupling is the size of eQVzz/h, for the isotope's tabulated quadrupole moment Q (Stone, IAEA, INDC(NDS)-0833, 2021).", "Spin–orbit coupling is left out, which can move the gradients at and beside Ir. In our tests it moved some heavy elements' by next to nothing, and Bi's in Bi₂Se₃ by over half.", "The gradients are those of the magnetic state, whose order, uneven filling of the orbitals or slight distortion can give a site a gradient or an asymmetry that the structure's symmetry forbids. Where it makes a site's atoms differ, the largest is given. An NQR line leaves out the hyperfine field of that order, which would split it.", "The remaining notes are on the crystal's structure and ground state.", "r²SCAN puts the magnetic metals Cr, Fe and Co too low in energy beside many of their compounds, so one that has been made can seem unstable, most of all where that element is among its competing phases.", "r²SCAN can give a metal moments that are too large, or that the real one lacks, and can choose the wrong order."], "caution": "Some of these results are doubtful; see the notes after them.", "values": {"sites": {"Cr": {"Vzz_1e21_V_per_m2": -2.58, "asymmetry": 0.27, "isotope": "53Cr", "quadrupole_coupling_size_MHz": 9.34, "highest_NQR_line_MHz": 4.73}, "Ni": {"Vzz_1e21_V_per_m2": 2.33, "asymmetry": 0.23, "isotope": "61Ni", "quadrupole_coupling_size_MHz": 9.12, "highest_NQR_line_MHz": 4.6}, "Ir": {"Vzz_1e21_V_per_m2": -7.42, "asymmetry": 0.55, "Vzz_axis": "along a (towards a neighbouring Ir)", "isotope": "191Ir", "quadrupole_coupling_size_MHz": 146, "highest_NQR_line_MHz": 76.7}}}, "structure": {"cell": {"a": 2.652, "b": 3.603, "c": 13.059}, "sites": [["Cr", "2a", 0, 0, 0], ["Ni", "4i", 0, 0, 0.2042], ["Ir", "4i", 0, 0, 0.3972]], "relaxed_in": "r²SCAN", "starting_structure": "a calculated one from the Alexandria database"}, "ground_state": {"method": "r²SCAN", "program": "our DFT code", "energy_above_hull_meV_per_atom": 91, "magnetic_order": "antiferromagnetic"}, "notes_on_the_results": {"notes": ["By Löwdin's projections in our DFT code, Ir's d orbitals hold 7.97 electrons, and dxy + dx²−y² − (dxz + dyz)/2 − dz² is +0.05, with z along the axis of Vzz. These counts move charge from anions to cations, so they compare only between sites with like neighbours, and to about 0.03 electron. A positive imbalance makes Vzz more positive, but uneven p orbitals, which aren't counted, often outweigh it.", "The gradient at Ir is less sure than the known error says.", "The gradient at Ni is less sure than the known error says. In our repeats of gradients over 0.3 × 10²¹ V/m² that passed our other checks, our DFT code's and VASP's sizes differed by over a quarter at 17 of 48 sites of Ni, against 4% of the sites of most other elements.", "At Cr and Ni, a coarser mesh of k-points may change the gradient by up to a quarter, or by 0.04 × 10²¹ V/m² where it is small."]}, "run_times": {"this_property": ["Our DFT code, r²SCAN single point with electric field gradients (10 atoms, 3,600 k-points, spin-polarised): 2.2 min on 16 vCPUs (Intel Xeon).", "Our DFT code, r²SCAN single point with electric field gradients on a coarser k-mesh as a check (10 atoms, 1,500 k-points, spin-polarised): 1.9 min on 16 vCPUs (Intel Xeon).", "Our DFT code, r²SCAN single point (10 atoms, 756 k-points, spin-polarised): 56 s on 16 vCPUs (AMD EPYC).", "Together these used 81 vCPU-minutes."]}}